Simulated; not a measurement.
{"formula": "MnZrI6", "space_group": "P-31c", "property": "magnetocrystalline anisotropy and orbital moments", "method": {"name": "r²SCAN with spin–orbit coupling, in the projected form, by second variation", "program": "dft", "known_error": "On insulators with first-row d³ or high-spin d⁵ ions in our tests, it missed the measured anisotropy by up to 0.35 meV per magnetic atom. On eight of those in the DFT code, second variation missed by up to 0.13 meV, which was half of that crystal's measured value, and gave the wrong sign for one with a tiny anisotropy. r²SCAN has no unique form for spins that can tilt. On 60 random magnets with small cells, in the DFT code but with older PAW data and coarser k-meshes, the spin–orbit part in its multicollinear form, which we trust less, differed from the projected form's by a median of 21%, and had the other sign for 6. In the projected form, second variation came within 10% of self-consistent runs for 56 of the 58 of those that had both."}, "notes": ["These values belong to the calculated collinear order, which may well not be the real one, and another order would have others.", "In the calculated order, spins are opposed in all of the Mn–Mn pairs at 6.77 Å and in none at 7.18 Å. The real crystal's pattern can be another.", "Spin–orbit coupling is added to the collinear state by second variation. In r²SCAN the spin moments within atomic spheres are Mn ±4.54 μB. This calculation leaves out the U, so its moments and gap differ from the ground state's. Without spin–orbit coupling, and on a rough k-mesh, the gap is about 1.8 eV.", "The anisotropy is for 0 K, and includes the dipolar energy. We haven't tested the orbital moments against measurements.", "The remaining notes are on the crystal's structure and ground state.", "In our tests on five chlorides and bromides, the gap in r²SCAN with a U was up to 1.5 eV too narrow.", "With spin–orbit coupling a gap in r²SCAN+U+rVV10 is usually too narrow, so it needn't be nearer the real one than the gap without.", "r²SCAN+U+rVV10 can choose the wrong magnetic order, or give one to a crystal that really has none."], "caution": "Some of these results are doubtful; see the notes after them.", "structure": {"cell": {"a": 7.177, "c": 13.531}, "sites": [["Mn", "2a", 0, 0, 0.25], ["Zr", "2c", "1/3", "2/3", 0.25], ["I", "12i", 0.0131, 0.3375, 0.1266]], "relaxed_in": "r²SCAN+U+rVV10 (U = 1.7 eV on Mn)", "starting_structure": "a calculated one, made by putting other elements into a structure from the Materials Project or the Crystallography Open Database and relaxing it with the learned potential PET-OMat"}, "values": {"anisotropy_constant_MJ_per_m3": 0.0095, "anisotropy_energy_meV_per_magnetic_atom": 0.018, "easy_axis": "c", "direction_is_clear_of_the_known_error": false, "orbital_moments_μB": {"spins along c": {"Mn": 0.029, "Zr": -0.005}, "spins along [1 −1 0]": {"Mn": 0.027, "Zr": -0.003}}}, "ground_state": {"method": "r²SCAN+U+rVV10", "program": "dft", "energy_above_hull_meV_per_atom": 0, "magnetic_order": "antiferromagnetic"}, "notes_on_the_results": {"notes": ["The easy axis comes out as c. Spins at right angles to it, along [1 −1 0], cost 0.0179 meV per magnetic atom more, so K = 0.0095 MJ/m³, to within about 0.0001 from the k-points and their smearing. K is less than semilocal functionals usually miss by in an insulator, so which direction is easier isn't settled.", "In meV per magnetic atom, the energy along [1 −1 0] less that along c is made of +0.049 from spin–orbit coupling in second variation and −0.031 from the dipolar fields between the atoms (without a sample's shape). Half the change in each element's spin–orbit energy is Mn +0.022, Zr +0.004, I +0.016. That splits what two elements cause together equally between them, and would add up to the first part if second order were exact.", "Orbital moments are means over a site's atoms, projected on orthogonalised (Löwdin) atomic orbitals, in second variation, and positive where parallel to the atom's spin.", "The dipolar part is summed over the spin density of the run without spin–orbit coupling. It leaves out each atom's field on itself, taking an atom to be all the points that lie nearest to it.", "In its projected form, r²SCAN sees the spin density only along the direction that is being tested, so a tilt of the spins away from that direction has no exchange field.", "The finest k-mesh has 256 points, with a smearing of 0.05 eV. The directions are compared by their free energies at that smearing. The PAW data and the cutoff, of 528 eV, are the defaults of the DFT code."]}, "run_times": {"this_property": ["r²SCAN single point (16 atoms, 32 k-points, spin-polarised): 34 s on 8 vCPUs (Intel Xeon).", "NumPy and SciPy, dipolar sum over the spin density: 19 s on 8 vCPUs (Intel Xeon).", "r²SCAN single point with force-theorem magnetic anisotropy, continued from the converged state, 2 runs (16 atoms, 32 k-points, spin-polarised): 87 s and 5.0 min (256-point k-mesh for the non-self-consistent bands) on 8 vCPUs (Intel Xeon).", "Together these used 59 vCPU-minutes."]}}